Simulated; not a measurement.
{"material": "amorphous As₂₄S₇₆", "family": "infrared chalcogenide glasses", "design": {"base": "S", "second": "As", "second_percent": 24, "third": null, "third_percent": 0, "fourth": null, "fourth_percent": 0}, "nominal_atomic_percent": {"As": 24.0, "S": 76.0}, "method": "One cell of this glass, which learned potentials quenched from the melt and DFT then relaxed. One cell's values scatter about the glass's. The melts were cooled under a load, which was chosen to bring six trial glasses near their measured densities. So fast a quench leaves more disorder than a real glass has, and the composition may really crystallise or unmix. VASP then calculated the cells in r²SCAN+rVV10 at one k-point, without spin. A cell counts as relaxed if no force is over 0.15 eV/Å. A learned potential proposes how the ions follow a strain or a field, and directions in which it slides are pinned. That can leave one cell's modulus a fifth too high. The moduli are Voigt's averages, an upper bound. Neighbours are counted within 0.4 Å of the sum of their covalent radii but not across four-membered rings, and their means are over the atoms. The mean bond length averages each kind of bond's median. The formation energy is from the elements' crystals and molecules, whose runs had their own cutoff and k-meshes, with no correction. The electrons' responses are plain r²SCAN's. The spectrum is of independent electrons on a finer mesh, with the empty bands raised by HSE06's shift. Tauc's line is fitted where α is 100,000 to 400,000 per cm. The index is at 1550 nm, from that spectrum alone. The index leaves out the defects' absorption, below the Tauc gap or under 0.25 eV in r²SCAN. A nearly gapless cell's index can be a fifth from the others'.", "check_against_measurements": {"summary": "Against measurements on chalcogenide films and glasses, this method's mean error, and its root-mean-square error in a change, were: density 3% low and 4% (32 cases, and 1 with no value); Young's modulus 14% low and 20% (32 cases); index 7% high and 11% (18 cases); dielectric constant κ 4% high and 24% (8 cases, and 2 with no value); Tauc gap 22% low and 29% (27 cases). Over amorphous materials of all sorts, they were 1% high and 2% for 50 bond lengths, and 1% high and 13% for 53 coordination numbers. Between like materials the Tauc gap did no better than predicting no change. There were too few cases to judge dielectric constant κ. No formation energy or thermal conductivity was compared.", "properties": {"density": {"bar": "met", "least_change_taken_as_resolved": "10%"}, "Young's modulus": {"bar": "missed, with an error in a change of 20%, against a bar of 13% and 44% for predicting no change", "least_change_taken_as_resolved": "22%"}, "refractive index": {"bar": "missed, with an error in a change of 11%, against a bar of 3.5% and 22% for predicting no change", "least_change_taken_as_resolved": "13%"}, "mean bond length": {"bar": "missed, with an error in a change of 2.7% among films, against a bar of 2% and 22% for predicting no change", "least_change_taken_as_resolved": "4%"}, "mean coordination number": {"bar": "missed, with an error in a change of 13% (15% among films), against a bar of 10% and 69% for predicting no change", "least_change_taken_as_resolved": "17%"}}, "failed": {"Tauc gap, between like materials": "an error in a change of 29%, against a bar of 9% and 24% for predicting no change"}}, "atoms_in_the_cell": {"As": 24, "S": 76}, "density_g_per_cm3": 2.701, "youngs_modulus_gpa": 14.135, "mean_coordination": 2.24, "mean_bond_length_angstrom": 2.201, "formation_energy_ev_per_atom": -0.005, "static_dielectric_constant": 6.574, "refractive_index": 2.314, "tauc_gap_ev": 2.228, "bulk_modulus_gpa": 10.955, "shear_modulus_gpa": 5.5, "electronic_dielectric_constant": 5.305, "hse06_gap_between_levels_at_gamma_ev": 2.232, "failures": [], "structure_from_the_learned_potential": {"cubic_cell_side_angstrom": 13.714, "positions_angstrom": {"As": [[2.203, 2.299, 0.169], [0.511, 3.942, 4.812], [9.751, 1.704, 3.097], [8.399, 5.782, 2.912], [3.49, 0.046, 10.688], [13.061, 1.516, 8.49], [7.34, 7.322, 11.705], [6.048, 10.435, 7.694], [13.119, 1.633, 11.846], [4.66, 5.608, 2.549], [5.094, 1.1, 0.545], [8.803, 12.196, 1.177], [11.285, 6.486, 8.313], [2.354, 11.307, 9.329], [7.28, 2.889, 5.201], [11.148, 8.078, 3.419], [7.096, 1.604, 11.128], [12.293, 5.006, 12.324], [6.944, 0.122, 3.419], [2.123, 12.246, 6.044], [2.76, 2.205, 7.988], [7.879, 9.714, 5.209], [7.052, 5.139, 8.063], [0.286, 0.945, 2.837]], "S": [[13.431, 4.732, 10.344], [12.73, 8.444, 12.852], [8.373, 10.851, 13.112], [12.128, 2.976, 13.331], [1.362, 7.66, 6.38], [3.136, 6.013, 4.203], [3.934, 5.803, 8.415], [0.979, 1.306, 6.892], [9.43, 7.001, 4.496], [10.067, 5.658, 1.327], [12.932, 2.909, 3.247], [0.403, 11.828, 4.573], [9.504, 10.656, 8.187], [5.824, 8.002, 10.02], [1.348, 9.496, 10.287], [8.361, 3.327, 8.35], [1.521, 9.208, 2.39], [9.442, 3.291, 4.666], [11.229, 1.786, 7.138], [12.034, 4.565, 7.32], [5.084, 4.134, 8.718], [4.302, 3.085, 13.463], [1.53, 2.453, 11.729], [10.096, 10.886, 2.536], [8.691, 0.263, 10.203], [5.714, 7.509, 3.139], [3.153, 1.535, 4.514], [9.691, 9.312, 6.667], [6.312, 8.581, 6.412], [12.455, 5.297, 5.424], [6.784, 4.993, 5.818], [5.046, 9.441, 0.212], [6.289, 0.067, 12.601], [9.461, 7.217, 10.837], [13.277, 10.262, 7.58], [3.342, 6.509, 0.887], [3.026, 0.173, 0.288], [4.064, 0.409, 8.48], [11.782, 6.243, 2.29], [4.475, 7.573, 13.277], [6.748, 11.988, 2.096], [3.721, 13.298, 4.708], [6.556, 5.205, 11.647], [12.294, 13.09, 8.666], [7.429, 1.892, 7.219], [4.186, 11.578, 10.633], [3.908, 2.681, 6.029], [7.749, 1.715, 1.98], [12.46, 0.127, 1.33], [1.392, 5.401, 3.285], [0.373, 5.57, 13.61], [2.707, 9.001, 6.972], [9.981, 13.45, 11.738], [9.08, 13.543, 4.219], [1.326, 13.042, 10.4], [13.485, 13.581, 13.315], [13.29, 10.202, 13.685], [8.68, 2.817, 12.27], [2.795, 10.791, 2.102], [0.769, 7.324, 12.646], [13.081, 6.647, 9.723], [13.162, 9.929, 9.637], [3.414, 10.672, 0.142], [7.279, 7.445, 1.82], [13.095, 8.562, 6.533], [7.149, 11.674, 6.15], [9.9, 5.456, 9.834], [10.184, 9.021, 1.621], [3.214, 10.308, 5.437], [12.976, 13.533, 4.535], [9.996, 11.43, 11.978], [4.063, 6.922, 10.126], [7.8, 10.241, 9.239], [10.773, 13.455, 7.289], [13.38, 9.996, 2.011], [7.482, 4.197, 13.177]]}}, "structure_relaxed_by_dft": {"cubic_cell_side_angstrom": 13.757, "positions_angstrom": {"As": [[2.179, 2.295, 0.206], [0.455, 4.034, 5.04], [9.804, 1.591, 3.182], [8.361, 5.746, 2.869], [3.516, 0.043, 10.864], [13.276, 1.423, 8.674], [7.296, 7.297, 11.814], [6.146, 10.346, 7.775], [13.211, 1.516, 11.958], [4.516, 5.734, 2.624], [5.13, 1.186, 0.622], [8.834, 12.148, 1.252], [11.222, 6.75, 8.424], [2.488, 11.383, 9.405], [7.3, 2.862, 5.253], [11.256, 7.908, 3.115], [7.142, 1.669, 11.234], [12.441, 4.963, 12.221], [6.939, 0.09, 3.414], [2.181, 12.17, 5.942], [2.815, 2.164, 8.051], [7.842, 9.77, 5.17], [7.125, 5.099, 8.13], [0.129, 1.038, 3.03]], "S": [[13.371, 4.555, 10.141], [12.875, 8.381, 12.743], [8.378, 10.933, 13.149], [12.141, 2.986, 13.292], [1.35, 7.722, 6.504], [2.942, 6.257, 4.207], [4.073, 5.848, 8.356], [1.109, 1.135, 7.002], [9.521, 7.016, 4.311], [9.891, 5.591, 1.127], [12.797, 2.95, 3.611], [0.404, 11.864, 4.479], [9.555, 10.823, 7.991], [5.837, 8.055, 10.106], [1.484, 9.49, 10.218], [8.439, 3.289, 8.39], [1.431, 9.338, 2.273], [9.485, 3.2, 4.745], [11.441, 1.937, 7.423], [11.268, 5.022, 6.909], [5.114, 4.123, 8.736], [4.267, 3.139, 13.587], [1.562, 2.371, 11.779], [10.137, 10.728, 2.479], [8.76, 0.351, 10.328], [5.741, 7.544, 3.232], [3.127, 1.485, 4.577], [9.794, 9.528, 6.435], [6.478, 8.491, 6.496], [12.624, 5.673, 5.499], [6.903, 4.996, 5.882], [5.139, 9.445, 0.181], [6.316, 0.135, 12.687], [9.477, 7.087, 11.161], [13.376, 10.38, 7.602], [3.247, 6.769, 0.976], [3.072, 0.221, 0.464], [4.159, 0.421, 8.667], [11.672, 5.981, 2.026], [4.426, 7.611, 13.316], [6.737, 11.974, 2.14], [3.754, 13.291, 4.659], [6.451, 5.205, 11.7], [12.269, 13.165, 8.868], [7.435, 1.893, 7.295], [4.294, 11.645, 10.762], [3.987, 2.56, 6.084], [7.852, 1.653, 1.997], [12.374, 0.357, 1.425], [1.241, 5.422, 3.389], [0.539, 5.507, 13.432], [2.729, 9.074, 6.974], [9.983, 13.58, 11.909], [9.06, 13.463, 4.238], [1.353, 13.023, 10.536], [13.567, 13.646, 13.616], [13.436, 10.205, 13.415], [8.66, 2.923, 12.427], [2.874, 10.783, 2.1], [0.875, 7.271, 12.459], [13.238, 6.468, 9.47], [13.331, 9.97, 9.645], [3.557, 10.734, 0.16], [7.171, 7.364, 1.778], [13.165, 8.68, 6.558], [7.045, 11.664, 6.165], [9.936, 5.53, 9.901], [10.202, 8.952, 1.4], [3.248, 10.228, 5.332], [12.989, 13.524, 4.693], [10.042, 11.559, 12.095], [4.096, 6.959, 10.078], [8.01, 10.196, 9.164], [10.856, 13.693, 7.417], [13.437, 10.236, 1.716], [7.312, 4.205, 13.269]]}}, "run_times": ["melt and quench on a learned NEP in LAMMPS, and an anneal on PET-MAD-S 1.6, 6 runs (100 atoms): 967 to 1,503 s each on 4 vCPUs (AMD EPYC).", "r²SCAN+rVV10 relaxation in VASP, 6 runs (100 atoms): 519 to 1,876 s each on 16 vCPUs (AMD EPYC).", "r²SCAN response to a field in VASP, 3 runs (100 atoms): 1,261 to 2,832 s each on 16 vCPUs (AMD EPYC, Intel Xeon).", "r²SCAN+rVV10 force constants in VASP, 3 runs (100 atoms): 570 to 710 s each on 16 vCPUs (AMD EPYC).", "r²SCAN+rVV10 elastic constants in VASP, 5 runs (100 atoms): 806 to 1,682 s each on 16 vCPUs (AMD EPYC, Intel Xeon).", "HSE06 levels in VASP, 4 runs (100 atoms): 149 to 1,571 s each on 16 vCPUs (AMD EPYC, Intel Xeon).", "r²SCAN optical spectrum in VASP, 4 runs (100 atoms): 352 to 849 s each on 16 vCPUs (AMD EPYC, Intel Xeon).", "r²SCAN response to a field in VASP, with no result: 214 s on 16 vCPUs (AMD EPYC).", "r²SCAN+rVV10 elastic constants in VASP, with no result: 365 s on 16 vCPUs (AMD EPYC)."]}